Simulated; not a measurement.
{"formula": "C19H15N3O3", "space_group": "P-1", "property": "band gap", "method": {"name": "HSE06, without phonons or spin–orbit coupling, but for the values that name the coupling", "program": "dft", "known_error": ""}, "notes": ["Coordinates of k are in the reciprocal axes of the conventional cell."], "structure": {"cell": {"a": 7.016, "b": 7.405, "c": 15.069, "alpha": 102.03, "beta": 95.19, "gamma": 100.51}, "sites": [["C", "2i", -0.013, 0.111, 0.2202], ["C", "2i", 0.0198, 0.1139, 0.1308], ["C", "2i", 0.0888, 0.6623, 0.1154], ["C", "2i", 0.0977, 0.2495, 0.2924], ["C", "2i", 0.1604, 0.2561, 0.1137], ["C", "2i", 0.1872, 0.7377, 0.4811], ["C", "2i", 0.2016, 0.9269, 0.4791], ["C", "2i", 0.2375, 0.3927, 0.2752], ["C", "2i", 0.2707, 0.6906, 0.5582], ["C", "2i", 0.2681, 0.3986, 0.1857], ["C", "2i", 0.2942, 0.068, 0.554], ["C", "2i", 0.2953, 0.7262, 0.1489], ["C", "2i", 0.3281, 0.8583, 0.2447], ["C", "2i", 0.3668, 0.8313, 0.633], ["C", "2i", 0.3763, 0.0218, 0.6323], ["C", "2i", 0.3993, 0.8346, 0.0823], ["C", "2i", 0.4037, 0.5622, 0.1635], ["C", "2i", 0.4401, 0.3277, 0.7592], ["C", "2i", 0.479, 0.1644, 0.7125], ["H", "2i", 0.0667, 0.9941, 0.9255], ["H", "2i", 0.0732, 0.2475, 0.3623], ["H", "2i", 0.1238, 0.9994, 0.767], ["H", "2i", 0.1091, 0.6291, 0.4229], ["H", "2i", 0.1363, 0.964, 0.4192], ["H", "2i", 0.1849, 0.2598, 0.044], ["H", "2i", 0.2579, 0.5436, 0.561], ["H", "2i", 0.2134, 0.8132, 0.2848], ["H", "2i", 0.2507, 0.6352, 0.9688], ["H", "2i", 0.3224, 0.5011, 0.332], ["H", "2i", 0.3041, 0.2147, 0.552], ["H", "2i", 0.3261, 1.003, 0.2412], ["H", "2i", 0.4257, 0.7938, 0.6941], ["H", "2i", 0.4054, 0.8316, 0.948], ["H", "2i", 0.4669, 0.5103, 0.1019], ["O", "2i", 0.1253, 0.3042, 0.6924], ["O", "2i", 0.2806, 0.5696, 0.7822], ["O", "2i", 0.4811, 0.0176, 0.8852], ["N", "2i", 0.0761, 0.3807, 0.9117], ["N", "2i", 0.2714, 0.4045, 0.7428], ["N", "2i", 0.3538, 0.7553, 0.9933]], "relaxed_in": "r²SCAN+rVV10", "starting_structure": "a measured one from the Crystallography Open Database"}, "values": {"band_gap_eV": 3.23, "gap_type": "indirect", "valence_top_at": "zone-boundary point k = (0.5, −0.5, 0.5)", "conduction_bottom_at": "zone-boundary point k = (0, 0, 0.5)", "least_direct_gap_eV": 3.28, "least_direct_gap_at": "zone-boundary point k = (0, 0, 0.5)", "band_gap_with_spin_orbit_eV": 3.23}, "ground_state": {"method": "r²SCAN+rVV10", "program": "dft", "energy_above_hull_meV_per_atom": 302, "band_gap_eV": 2.45, "magnetic_order": "none"}, "notes_on_the_results": {"notes": ["Spin–orbit coupling doesn't change the gap in r²SCAN on this structure, and so is taken not to change HSE06's.", "The remaining notes are on the crystal's structure and ground state.", "Its volume ends 8% smaller than in the measured structure from which it began. The calculation leaves out thermal and zero-point expansion."]}, "run_times": {"this_property": ["HSE06 single point with band energies (80 atoms, 12 k-points, bands at 6 k-points): 60 s on 32 vCPUs (Intel Xeon).", "r²SCAN single point, 2 runs (80 atoms): 13 s (18 k-points) and 41 s (60 k-points) on 16 vCPUs (Intel Xeon).", "r²SCAN single point with band energies, 2 runs (80 atoms, 18 k-points): 52 s (bands at 74 k-points) and 92 s (bands at 29 k-points) on 16 vCPUs (Intel Xeon).", "r²SCAN+SOC single point with band energies (80 atoms, 18 k-points, with a search for the band edges over many further k-points): 98 s on 16 vCPUs (Intel Xeon).", "Together these used 1.8 vCPU-hours.", "Of these, the runs added for a study of the band edges with spin–orbit coupling (methods run: r²SCAN, r²SCAN+SOC) used 79 vCPU-minutes.", "A calculation may also rest on runs that weren't added for it."]}}